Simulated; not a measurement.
{"material": "amorphous Ge₀.₈Si₀.₂O₁.₂₂N₀.₅₂ on monolayer MoS₂", "family": "amorphous insulators on monolayer channels", "design": {"channel": "MoS2", "host": "Ge", "guest": "Si", "share": 0.2, "nitrogen": 0.3}, "what": "one cell of amorphous Ge₀.₈Si₀.₂O₁.₂₂N₀.₅₂", "formula": "Ge36N24O54Si9", "method": "Quenched from the melt with the learned potential PET-MAD, which also gave the vibrations, and relaxed with its cell in r²SCAN (our DFT code). The gap with vibrations is from one snapshot, so its difference from the gap at rest is noisy. A gap is at Γ. It passes over one filled level for every 20 anions, and up to as many empty ones that are spread over fewer than ten atoms. The optical permittivity is from r²SCAN in VASP.", "check_against_measurements": {"summary": "This method failed its check, against 20 barriers for holes by photoemission on MoS₂ and WS₂ of one or more layers. A change of insulator was 1.31 eV off (root mean square), where 0.5 was allowed and predicting no change gives 1.28. The values were 1.0 eV off, and the worst, one each of TiO₂ and ZnO, 2.5 eV. Three changes of channel on silica were 0.95 eV off, against 0.57. Six conduction edges by internal photoemission were from 0.4 eV too low to 1.4 eV too high. These figures are from before hydrogen was tethered to the anions in the melt. The channel's gap, which the barrier for electrons subtracts, is unchecked, as are the density, the permittivity and the bonds.", "properties": {}}, "caveats": ["By our own rule, a cell is partly crystallised if its cations' strongest Bragg peak is over half a perfect crystal's. Glassy ones have 0.15 to 0.4 of it, and some lie between.", "The hybrid's gaps of these glasses can miss those of real films by about 2 eV either way. Silica's is 9.9 eV against a measured 8.9 (Afanas'ev and Stesmans, 2000)."], "quench_ps": 13.8, "partly_crystallised": false, "density_g_cm3": 3.78, "optical_permittivity_zz": 3.125, "gap_ev": {"r2scan": 2.319, "hse06": 3.311, "dielectric_dependent_pbe0": 4.688, "dielectric_dependent_pbe0_with_vibrations": 4.343}, "cations": {"Ge": {"anions_around": 4.0, "median_bond_angstrom": 1.793}, "Si": {"anions_around": 4.0, "median_bond_angstrom": 1.631}}, "largest_force_left_ev_angstrom": 0.025, "structure_from_learned_potential": {"lattice_angstrom": [[12.206, 0.0, 0.0], [0.0, 12.206, 0.0], [0.0, 0.0, 12.206]], "sites_fractional": [["Ge", 0.383, 0.1267, 0.9226], ["Ge", 0.8325, 0.4332, 0.0819], ["O", 0.6777, 0.747, 0.7845], ["Ge", 0.6885, 0.2993, 0.004], ["N", 0.6314, 0.0399, 0.4882], ["N", 0.6963, 0.9688, 0.8651], ["N", 0.5785, 0.7934, 0.9945], ["Ge", 0.2606, 0.0064, 0.5704], ["Si", 0.6321, 0.0976, 0.8499], ["N", 0.6851, 0.7264, 0.5062], ["Ge", 0.3129, 0.3946, 0.5873], ["N", 0.1887, 0.3305, 0.1127], ["Ge", 0.8928, 0.7944, 0.3401], ["N", 0.4356, 0.7016, 0.6028], ["N", 0.4013, 0.9777, 0.6099], ["N", 0.259, 0.834, 0.7357], ["Ge", 0.5521, 0.7457, 0.8557], ["O", 0.3702, 0.4427, 0.9941], ["N", 0.1723, 0.5555, 0.0461], ["Ge", 0.5702, 0.665, 0.5731], ["O", 0.1413, 0.9881, 0.8852], ["O", 0.7922, 0.3884, 0.6428], ["O", 0.2089, 0.1011, 0.4751], ["O", 0.323, 0.8967, 0.2869], ["O", 0.0126, 0.4419, 0.7168], ["Si", 0.1094, 0.0035, 0.016], ["O", 0.4755, 0.6308, 0.8248], ["O", 0.2404, 0.7353, 0.1843], ["Ge", 0.1556, 0.7434, 0.807], ["O", 0.1992, 0.5523, 0.3018], ["O", 0.5213, 0.1024, 0.9195], ["Ge", 0.681, 0.4112, 0.5535], ["Ge", 0.2292, 0.4283, 0.0048], ["O", 0.0082, 0.1813, 0.4367], ["O", 0.4572, 0.8501, 0.8066], ["Ge", 0.7099, 0.8836, 0.7379], ["O", 0.3412, 0.9904, 0.9464], ["N", 0.7511, 0.3208, 0.1429], ["Ge", 0.2439, 0.195, 0.1133], ["Ge", 0.0215, 0.5622, 0.0417], ["O", 0.9873, 0.5411, 0.9018], ["O", 0.1775, 0.9354, 0.1096], ["O", 0.6748, 0.7045, 0.1837], ["Ge", 0.4962, 0.5106, 0.7428], ["O", 0.2122, 0.3119, 0.6479], ["Ge", 0.5468, 0.0261, 0.6118], ["O", 0.5412, 0.4344, 0.855], ["Ge", 0.5555, 0.6933, 0.1047], ["O", 0.8624, 0.3163, 0.3505], ["O", 0.0157, 0.9906, 0.5144], ["N", 0.5863, 0.5188, 0.621], ["N", 0.1702, 0.4029, 0.8676], ["O", 0.7678, 0.4111, 0.9532], ["Ge", 0.9174, 0.4535, 0.6138], ["O", 0.2253, 0.8803, 0.5067], ["Ge", 0.1865, 0.7023, 0.059], ["O", 0.6459, 0.2822, 0.503], ["O", 0.7201, 0.4961, 0.4436], ["O", 0.027, 0.8085, 0.3837], ["Ge", 0.218, 0.9838, 0.24], ["Ge", 0.9667, 0.8135, 0.9751], ["Ge", 0.2014, 0.2815, 0.7879], ["O", 0.4034, 0.2975, 0.5239], ["Ge", 0.4206, 0.272, 0.384], ["N", 0.2679, 0.477, 0.4744], ["Ge", 0.2111, 0.4141, 0.3456], ["Ge", 0.6381, 0.1668, 0.4065], ["O", 0.9803, 0.0146, 0.7437], ["O", 0.099, 0.0077, 0.3182], ["O", 0.9865, 0.9515, 0.018], ["O", 0.5998, 0.112, 0.7205], ["N", 0.2423, 0.7634, 0.9359], ["O", 0.8817, 0.8075, 0.199], ["O", 0.034, 0.8072, 0.625], ["N", 0.8172, 0.7918, 0.9906], ["O", 0.8389, 0.5819, 0.0869], ["N", 0.7467, 0.1267, 0.2978], ["O", 0.3253, 0.3346, 0.2993], ["N", 0.0344, 0.7133, 0.0631], ["O", 0.1611, 0.6663, 0.4971], ["O", 0.5541, 0.339, 0.0343], ["Ge", 0.1079, 0.7976, 0.5021], ["N", 0.7836, 0.8955, 0.3737], ["Si", 0.9838, 0.3085, 0.4051], ["Si", 0.0998, 0.0603, 0.7799], ["Si", 0.3424, 0.7658, 0.2597], ["O", 0.3232, 0.2043, 0.8187], ["O", 0.884, 0.59, 0.5801], ["Si", 0.0826, 0.0737, 0.4336], ["Si", 0.0787, 0.5005, 0.8146], ["O", 0.3388, 0.6943, 0.3729], ["O", 0.1394, 0.1295, 0.0361], ["O", 0.0215, 0.7938, 0.8407], ["O", 0.1466, 0.6069, 0.7669], ["O", 0.3676, 0.1968, 0.0439], ["O", 0.5413, 0.5618, 0.0473], ["N", 0.085, 0.3473, 0.317], ["O", 0.3703, 0.4573, 0.7026], ["O", 0.8595, 0.6573, 0.3611], ["Ge", 0.8364, 0.2328, 0.2316], ["Ge", 0.8033, 0.7146, 0.1199], ["O", 0.7077, 0.1912, 0.9094], ["N", 0.6011, 0.8898, 0.6352], ["Si", 0.5002, 0.4493, 0.983], ["N", 0.9766, 0.4366, 0.1088], ["Ge", 0.7494, 0.9861, 0.2607], ["O", 0.4549, 0.738, 0.195], ["Ge", 0.395, 0.8293, 0.6589], ["Ge", 0.0479, 0.3203, 0.1705], ["Ge", 0.7033, 0.8884, 0.994], ["Ge", 0.3174, 0.8733, 0.8708], ["N", 0.964, 0.1992, 0.1697], ["N", 0.5192, 0.1927, 0.3251], ["O", 0.2709, 0.1169, 0.2302], ["O", 0.7064, 0.9625, 0.1254], ["O", 0.9883, 0.3878, 0.5098], ["Ge", 0.9566, 0.9303, 0.6317], ["N", 0.8124, 0.9031, 0.6281], ["Si", 0.2468, 0.6061, 0.4165], ["O", 0.0918, 0.1896, 0.806], ["Ge", 0.7863, 0.6192, 0.4768], ["Ge", 0.7073, 0.8973, 0.5132], ["O", 0.1883, 0.0458, 0.6852]]}, "structure_after_r2scan": {"lattice_angstrom": [[12.297, 0.003, 0.038], [0.003, 11.985, -0.23], [0.038, -0.23, 12.128]], "sites_fractional": [["Ge", 0.3834, 0.1315, 0.9258], ["Ge", 0.8341, 0.4364, 0.0895], ["O", 0.6727, 0.7436, 0.7794], ["Ge", 0.6862, 0.3061, 0.0093], ["N", 0.6267, 0.0335, 0.4849], ["N", 0.6939, 0.9711, 0.8639], ["N", 0.5779, 0.7963, 0.9925], ["Ge", 0.2599, 0.0048, 0.5709], ["Si", 0.6306, 0.1016, 0.8487], ["N", 0.6824, 0.7233, 0.5007], ["Ge", 0.3127, 0.386, 0.5817], ["N", 0.1902, 0.3381, 0.1169], ["Ge", 0.8955, 0.7947, 0.3435], ["N", 0.4351, 0.6941, 0.6009], ["N", 0.3986, 0.9764, 0.6117], ["N", 0.2591, 0.8295, 0.7362], ["Ge", 0.5486, 0.7458, 0.8531], ["O", 0.3677, 0.4428, 0.9892], ["N", 0.1694, 0.5627, 0.0482], ["Ge", 0.571, 0.6622, 0.5727], ["O", 0.1405, 0.9889, 0.888], ["O", 0.796, 0.3849, 0.6332], ["O", 0.2067, 0.0997, 0.4788], ["O", 0.3214, 0.904, 0.2946], ["O", 0.0034, 0.4397, 0.7213], ["Si", 0.1094, 0.0083, 0.0204], ["O", 0.4715, 0.6284, 0.824], ["O", 0.2454, 0.7379, 0.1869], ["Ge", 0.1557, 0.7417, 0.8069], ["O", 0.2097, 0.5457, 0.2962], ["O", 0.5199, 0.1049, 0.918], ["Ge", 0.6831, 0.4083, 0.5484], ["Ge", 0.2277, 0.4331, 0.0061], ["O", 0.008, 0.1843, 0.4463], ["O", 0.4549, 0.8513, 0.8061], ["Ge", 0.7066, 0.8819, 0.7359], ["O", 0.3399, 0.9945, 0.9502], ["N", 0.7535, 0.3219, 0.1463], ["Ge", 0.2515, 0.2027, 0.1225], ["Ge", 0.0203, 0.5671, 0.0491], ["O", 0.9862, 0.5476, 0.9075], ["O", 0.1759, 0.9352, 0.1107], ["O", 0.6748, 0.7123, 0.1809], ["Ge", 0.4974, 0.505, 0.7403], ["O", 0.2118, 0.3061, 0.6458], ["Ge", 0.543, 0.0253, 0.6105], ["O", 0.5412, 0.4308, 0.8535], ["Ge", 0.5538, 0.7016, 0.1049], ["O", 0.8688, 0.3174, 0.3503], ["O", 0.0131, 0.9886, 0.5162], ["N", 0.5884, 0.5151, 0.6194], ["N", 0.1668, 0.4053, 0.8687], ["O", 0.7617, 0.4236, 0.9635], ["Ge", 0.9174, 0.4578, 0.6122], ["O", 0.2238, 0.8754, 0.5063], ["Ge", 0.1843, 0.712, 0.0621], ["O", 0.6436, 0.2763, 0.4997], ["O", 0.7201, 0.4905, 0.4362], ["O", 0.0315, 0.8005, 0.3781], ["Ge", 0.2162, 0.9862, 0.2431], ["Ge", 0.967, 0.8175, 0.9759], ["Ge", 0.2011, 0.281, 0.7873], ["O", 0.3971, 0.2807, 0.5148], ["Ge", 0.4252, 0.2606, 0.3734], ["N", 0.2748, 0.4702, 0.4688], ["Ge", 0.2173, 0.4057, 0.3361], ["Ge", 0.6415, 0.1572, 0.4006], ["O", 0.978, 0.0124, 0.7489], ["O", 0.0957, 0.0085, 0.3194], ["O", 0.9859, 0.9593, 0.0208], ["O", 0.5992, 0.1151, 0.7191], ["N", 0.2407, 0.7648, 0.9362], ["O", 0.8722, 0.8291, 0.2034], ["O", 0.0293, 0.8032, 0.6213], ["N", 0.8177, 0.7947, 0.9877], ["O", 0.8506, 0.5895, 0.1047], ["N", 0.7563, 0.1193, 0.2977], ["O", 0.3342, 0.3276, 0.2883], ["N", 0.033, 0.7234, 0.0703], ["O", 0.162, 0.659, 0.4951], ["O", 0.5519, 0.3441, 0.0376], ["Ge", 0.1075, 0.7921, 0.5006], ["N", 0.7875, 0.8948, 0.3818], ["Si", 0.9885, 0.3103, 0.4051], ["Si", 0.0974, 0.0586, 0.7834], ["Si", 0.3441, 0.7706, 0.2655], ["O", 0.3224, 0.2068, 0.8227], ["O", 0.8786, 0.5943, 0.5781], ["Si", 0.0803, 0.0738, 0.4392], ["Si", 0.074, 0.5006, 0.8173], ["O", 0.3403, 0.6957, 0.3751], ["O", 0.1485, 0.1341, 0.0427], ["O", 0.022, 0.7927, 0.8413], ["O", 0.1423, 0.6032, 0.7628], ["O", 0.3736, 0.2021, 0.0518], ["O", 0.5348, 0.5672, 0.0476], ["N", 0.0898, 0.3384, 0.3143], ["O", 0.374, 0.4468, 0.699], ["O", 0.8597, 0.6546, 0.3532], ["Ge", 0.8388, 0.2291, 0.2302], ["Ge", 0.8019, 0.7239, 0.1174], ["O", 0.7057, 0.1974, 0.9092], ["N", 0.5989, 0.8883, 0.6339], ["Si", 0.4969, 0.4507, 0.9815], ["N", 0.9777, 0.4357, 0.1086], ["Ge", 0.7635, 0.9733, 0.2564], ["O", 0.4596, 0.7496, 0.2027], ["Ge", 0.3928, 0.8255, 0.6578], ["Ge", 0.0465, 0.3162, 0.1663], ["Ge", 0.7011, 0.8915, 0.9908], ["Ge", 0.3153, 0.8747, 0.872], ["N", 0.9637, 0.1929, 0.1631], ["N", 0.5284, 0.1853, 0.3124], ["O", 0.2716, 0.1203, 0.2368], ["O", 0.7017, 0.9623, 0.1249], ["O", 0.9962, 0.4011, 0.5055], ["Ge", 0.952, 0.9285, 0.6323], ["N", 0.8093, 0.9011, 0.6277], ["Si", 0.2525, 0.6012, 0.4146], ["O", 0.0912, 0.1909, 0.8102], ["Ge", 0.7857, 0.6167, 0.4698], ["Ge", 0.7037, 0.8931, 0.5121], ["O", 0.1844, 0.0412, 0.6868]]}, "run_times": ["r²SCAN and HSE06 on the channel in our DFT code, 2 runs (3 to 12 atoms): 8 to 30 s each on 16 vCPUs (AMD EPYC, Intel Xeon).", "melt, quench and vibrations of the glass with PET-MAD, 6 runs (123 atoms): 2,775 to 3,257 s each on 4 vCPUs (AMD EPYC).", "r²SCAN relaxation of the glass in our DFT code, 6 runs (123 atoms): 227 to 392 s each on 16 vCPUs (AMD EPYC).", "levels of the glass in our DFT code, once with HSE06 and twice with dielectric-dependent PBE0, 6 runs (123 atoms): 501 to 865 s each on 16 vCPUs (AMD EPYC).", "melt and quench of the film with PET-MAD, 16 runs (143 atoms): 846 to 2,994 s each on 4 vCPUs (AMD EPYC, Intel Xeon).", "relaxation of the sheet on the film with PET-MAD and D3, 16 runs (179 atoms): 497 to 1,065 s each on 4 vCPUs (AMD EPYC).", "r²SCAN+rVV10 relaxation of the stack in our DFT code, 16 runs (179 atoms): 98 to 431 s each on 16 vCPUs (AMD EPYC, Intel Xeon)."]}